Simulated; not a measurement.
{"material": "amorphous Er₀.₆Sc₀.₄O₁.₅ on InAlAs₂", "family": "amorphous insulators on silicon, germanium and other cubic channels", "design": {"channel": "InAlAs2", "host": "Er", "guest": "Sc", "share": 0.4, "nitrogen": 0}, "what": "one periodic stack of amorphous Er₀.₆Sc₀.₄O₁.₅ and InAlAs₂(001), with two interfaces", "formula": "Al24Er34In24Sc22As40O96", "method": "A stack is periodic, with two abrupt interfaces on InAlAs₂(001), and has no native oxide, interlayer, hydrogen or fixed charge. Both of the channel's faces end in Al and In. The insulator has just enough extra anions to take the electrons of the faces' cut bonds. The channel is an unstrained, ordered cell of eight atoms, and not a random alloy. The insulator was melted and quenched between the faces by the learned potential PET-MAD, with every mass set to 25 u, under restraints that keep the channel whole, its back bonds free of anions, the anions apart and the film unpolarised. Then r²SCAN relaxed it for up to about eight steps at one k-point, with the channel's inner planes held, and lined up the two sides by the potentials at their atoms. The insulator's edges are medians over 6 cells of the glass alone, which PET-MAD quenched and r²SCAN relaxed. They are from PBE0 with 1/ε∞ of exact exchange, in one snapshot of PET-MAD's zero-point and 300 K vibrations. The channel's edges are HSE06's at r²SCAN's lattice, with the valence edge raised as spin–orbit coupling raises r²SCAN's. The code is our DFT code, but for the channel's lattice and spin–orbit shift and the glass's ε∞, which are VASP's.", "check_against_measurements": {"summary": "This method failed its check, against internal photoemission from one group on 12 channels and photoemission from seven groups on silicon. Between channels, a change in the insulator's conduction edge over the channel's valence edge was 0.68 eV off (root mean square), where 0.5 was allowed and predicting no change gives 0.70. A change of insulator was 0.69 eV off for electrons, against 0.64, and 0.87 for holes, against 0.92. Without silica, both were about twice as far off as predicting no change. Against internal photoemission, the conduction edges of insulators other than silica lay 0.5 eV too low on silicon, on average, and 0.5 eV too high on germanium. Barriers for holes were 0.7 eV too high on average, and Al₂O₃'s and HfO₂'s on silicon 0.9 to 2.3 eV too high. Nine of the alloy channels weren't compared, SiGe among them. The channel's gap, which the barrier for electrons subtracts, is unchecked, as are the density, the permittivity and the bonds.", "properties": {}}, "known_limit": "Where our DFT code holds a lanthanide's 4f shell in the core, it uses pslibrary's PAW files with an added f projector. That projector was set by agreement with VASP, so a repeat in VASP isn't wholly independent.", "caveats": ["The potential feels no long-range field, and it sets where the ions near the interface end up, and so the interface's dipole. Melting eight pairs again in r²SCAN moved their mean barriers by up to 0.7 eV, and the standard errors leave that out.", "A stack has a gap if r²SCAN gives it over 0.3 eV at its one k-point. The others are averaged in, and the mean is unsound if they are the majority.", "The learned potential treated Er as Y. DFT has Er with its 4f shell in the core, so the edges leave out any 4f levels.", "By our own rule, a cell is partly crystallised if its cations' strongest Bragg peak is over half a perfect crystal's. Glassy ones have 0.15 to 0.4 of it, and some lie between.", "The hybrid's gaps of these glasses can miss those of real films by about 2 eV either way. Silica's is 9.9 eV against a measured 8.9 (Afanas'ev and Stesmans, 2000)."], "this_stack": {"electron_barrier_ev": 1.858, "hole_barrier_ev": 2.549, "r2scan_gap_at_one_k_point_ev": 1.689}, "mean_of_all_stacks": {"electron_barrier_ev": 1.791, "hole_barrier_ev": 2.616, "percent_with_a_gap": 100.0}, "partly_crystallised": false, "strongest_bragg_peak_of_the_cations": 0.243, "mean_atom_of_the_channel_faces": {"bonds_to_insulator_anions": 2.062, "bonds_to_insulator_cations": 0.125, "bonds_along_the_face": 0.0, "share_with_under_four_bonds": 0.062}, "largest_force_left_ev_angstrom": 0.05, "quench_ps": 13.8, "structure_from_learned_potential": {"lattice_angstrom": [[11.771, 0.0, 0.0], [0.0, 11.771, 0.0], [0.0, 0.0, 33.008]], "sites_fractional": [["Al", 0.0009, 0.9822, 0.444], ["In", 0.2964, 0.3141, 0.4375], ["Al", 0.0112, 0.4923, 0.4414], ["In", 0.215, 0.6918, 0.4579], ["Al", 0.5183, 0.0128, 0.4519], ["In", 0.7372, 0.2323, 0.4419], ["Al", 0.5186, 0.5156, 0.4722], ["In", 0.7769, 0.7725, 0.4338], ["As", 0.127, 0.3828, 0.3941], ["As", 0.3915, 0.1304, 0.4052], ["As", 0.1241, 0.8538, 0.4055], ["As", 0.3939, 0.6233, 0.4107], ["As", 0.6084, 0.3798, 0.4055], ["As", 0.8958, 0.1257, 0.4012], ["As", 0.609, 0.881, 0.4014], ["As", 0.8942, 0.6203, 0.3978], ["Al", 0.0032, 0.2514, 0.3554], ["In", 0.2502, 0.9974, 0.3597], ["Al", 0.0054, 0.7504, 0.3559], ["In", 0.2674, 0.5184, 0.3559], ["Al", 0.5059, 0.2544, 0.3575], ["In", 0.7515, 0.0037, 0.3568], ["Al", 0.4937, 0.7485, 0.3594], ["In", 0.7457, 0.4938, 0.3577], ["As", 0.1142, 0.125, 0.312], ["As", 0.3858, 0.375, 0.312], ["As", 0.1142, 0.625, 0.312], ["As", 0.3858, 0.875, 0.312], ["As", 0.6142, 0.125, 0.312], ["As", 0.8858, 0.375, 0.312], ["As", 0.6142, 0.625, 0.312], ["As", 0.8858, 0.875, 0.312], ["Al", 0.0, 0.0, 0.2675], ["In", 0.25, 0.25, 0.2675], ["Al", 0.0, 0.5, 0.2675], ["In", 0.25, 0.75, 0.2675], ["Al", 0.5, 0.0, 0.2675], ["In", 0.75, 0.25, 0.2675], ["Al", 0.5, 0.5, 0.2675], ["In", 0.75, 0.75, 0.2675], ["As", 0.1142, 0.375, 0.2229], ["As", 0.3858, 0.125, 0.2229], ["As", 0.1142, 0.875, 0.2229], ["As", 0.3858, 0.625, 0.2229], ["As", 0.6142, 0.375, 0.2229], ["As", 0.8858, 0.125, 0.2229], ["As", 0.6142, 0.875, 0.2229], ["As", 0.8858, 0.625, 0.2229], ["Al", 0.0, 0.25, 0.1783], ["In", 0.25, 0.0, 0.1783], ["Al", 0.0, 0.75, 0.1783], ["In", 0.25, 0.5, 0.1783], ["Al", 0.5, 0.25, 0.1783], ["In", 0.75, 0.0, 0.1783], ["Al", 0.5, 0.75, 0.1783], ["In", 0.75, 0.5, 0.1783], ["As", 0.1142, 0.125, 0.1337], ["As", 0.3858, 0.375, 0.1337], ["As", 0.1142, 0.625, 0.1337], ["As", 0.3858, 0.875, 0.1337], ["As", 0.6142, 0.125, 0.1337], ["As", 0.8858, 0.375, 0.1337], ["As", 0.6142, 0.625, 0.1337], ["As", 0.8858, 0.875, 0.1337], ["Al", 0.0023, 0.001, 0.093], ["In", 0.251, 0.2551, 0.0842], ["Al", 0.9984, 0.4979, 0.089], ["In", 0.255, 0.7478, 0.0891], ["Al", 0.4965, 0.004, 0.0852], ["In", 0.7505, 0.25, 0.0879], ["Al", 0.498, 0.4968, 0.088], ["In", 0.7454, 0.7519, 0.0896], ["As", 0.1004, 0.378, 0.0382], ["As", 0.3977, 0.1404, 0.0359], ["As", 0.1162, 0.8821, 0.0501], ["As", 0.3797, 0.614, 0.0423], ["As", 0.6186, 0.378, 0.0405], ["As", 0.8965, 0.1227, 0.0481], ["As", 0.6033, 0.8633, 0.0394], ["As", 0.8917, 0.6327, 0.047], ["Al", 0.0036, 0.2265, 0.9931], ["In", 0.2284, 0.0239, 0.0058], ["Al", 0.0094, 0.7595, 0.0027], ["In", 0.2015, 0.5418, 0.9972], ["Al", 0.5242, 0.2753, 0.9831], ["In", 0.7913, 0.9547, 0.0135], ["Al", 0.502, 0.7164, 0.9926], ["In", 0.7366, 0.5348, 0.0035], ["O", 0.8708, 0.2104, 0.7231], ["Er", 0.1546, 0.4812, 0.7643], ["Sc", 0.0255, 0.3498, 0.8326], ["O", 0.2006, 0.8593, 0.693], ["O", 0.2178, 0.4424, 0.8353], ["O", 0.3198, 0.8003, 0.5928], ["Sc", 0.6194, 0.908, 0.8607], ["Er", 0.4388, 0.5386, 0.9257], ["O", 0.8937, 0.3887, 0.6428], ["O", 0.3336, 0.6305, 0.8688], ["O", 0.5739, 0.0861, 0.5734], ["O", 0.1099, 0.095, 0.6838], ["O", 0.2518, 0.5258, 0.9367], ["Sc", 0.9461, 0.0189, 0.5822], ["Sc", 0.8854, 0.4177, 0.9194], ["Er", 0.2732, 0.2595, 0.8335], ["Er", 0.0379, 0.9372, 0.6695], ["Sc", 0.5379, 0.2259, 0.6245], ["Sc", 0.5177, 0.6867, 0.6428], ["O", 0.2652, 0.1848, 0.7276], ["O", 0.0584, 0.6862, 0.5843], ["O", 0.0914, 0.3889, 0.7092], ["O", 0.3893, 0.0164, 0.6926], ["O", 0.4453, 0.3245, 0.5892], ["Er", 0.4209, 0.9639, 0.5642], ["Er", 0.0903, 0.8645, 0.8369], ["O", 0.6913, 0.939, 0.8073], ["Sc", 0.7677, 0.1825, 0.9303], ["Sc", 0.6555, 0.6461, 0.5369], ["O", 0.7422, 0.7336, 0.493], ["O", 0.4593, 0.3628, 0.9478], ["O", 0.3981, 0.5549, 0.6577], ["O", 0.6534, 0.4944, 0.4951], ["O", 0.9665, 0.862, 0.5482], ["Er", 0.3613, 0.3241, 0.5322], ["O", 0.2598, 0.8622, 0.8666], ["O", 0.9094, 0.279, 0.9563], ["Er", 0.7545, 0.2508, 0.7735], ["O", 0.7349, 0.8221, 0.8961], ["Sc", 0.1804, 0.5421, 0.883], ["O", 0.4346, 0.769, 0.6909], ["Sc", 0.823, 0.8663, 0.5188], ["Sc", 0.9609, 0.6149, 0.8482], ["O", 0.9552, 0.7533, 0.8124], ["O", 0.9753, 0.9947, 0.8036], ["Sc", 0.6813, 0.1261, 0.5284], ["O", 0.3867, 0.1556, 0.7934], ["O", 0.526, 0.8722, 0.6229], ["Sc", 0.8322, 0.5544, 0.7724], ["O", 0.6618, 0.3334, 0.6348], ["O", 0.49, 0.6355, 0.5037], ["O", 0.5464, 0.6304, 0.5856], ["Er", 0.3594, 0.6174, 0.7203], ["O", 0.9267, 0.3888, 0.4634], ["O", 0.7519, 0.3364, 0.8984], ["Er", 0.8162, 0.4307, 0.5151], ["Sc", 0.8969, 0.744, 0.5947], ["O", 0.214, 0.8748, 0.7838], ["O", 0.2378, 0.9451, 0.9498], ["Er", 0.7983, 0.2262, 0.6626], ["Sc", 0.135, 0.7671, 0.7397], ["O", 0.2434, 0.6519, 0.7838], ["Er", 0.0218, 0.5249, 0.6708], ["O", 0.9126, 0.1427, 0.623], ["O", 0.1199, 0.694, 0.9766], ["Er", 0.7049, 0.6443, 0.9076], ["Er", 0.0624, 0.2231, 0.73], ["O", 0.8856, 0.5636, 0.718], ["O", 0.1225, 0.4625, 0.6169], ["O", 0.41, 0.725, 0.9515], ["O", 0.6026, 0.1899, 0.9499], ["O", 0.8846, 0.6411, 0.6418], ["O", 0.334, 0.0325, 0.6183], ["O", 0.0928, 0.0688, 0.4717], ["O", 0.2911, 0.4827, 0.5602], ["O", 0.7972, 0.0416, 0.9606], ["Er", 0.7459, 0.5051, 0.6274], ["O", 0.3446, 0.137, 0.5376], ["Er", 0.5842, 0.7913, 0.7719], ["O", 0.2113, 0.2659, 0.4928], ["O", 0.0182, 0.4618, 0.8831], ["O", 0.32, 0.1756, 0.8898], ["O", 0.7544, 0.7048, 0.7659], ["O", 0.6029, 0.6243, 0.9696], ["Er", 0.2449, 0.7756, 0.9259], ["O", 0.9712, 0.8275, 0.7221], ["O", 0.883, 0.9069, 0.462], ["O", 0.4176, 0.4021, 0.4758], ["Er", 0.8521, 0.8765, 0.7764], ["O", 0.1141, 0.1444, 0.9736], ["O", 0.1594, 0.6161, 0.7113], ["O", 0.0949, 0.5637, 0.4763], ["O", 0.9066, 0.8412, 0.9788], ["O", 0.7812, 0.2495, 0.5073], ["O", 0.4137, 0.2633, 0.6689], ["Sc", 0.279, 0.1435, 0.6678], ["O", 0.0337, 0.1526, 0.5547], ["Er", 0.3116, 0.4114, 0.6274], ["O", 0.873, 0.8928, 0.6298], ["O", 0.8205, 0.5467, 0.9479], ["Sc", 0.3402, 0.7708, 0.8259], ["Er", 0.5768, 0.0104, 0.7062], ["Sc", 0.3484, 0.8807, 0.6548], ["Er", 0.1987, 0.0977, 0.5796], ["Er", 0.3118, 0.0095, 0.7531], ["O", 0.2297, 0.9544, 0.5345], ["O", 0.7029, 0.8811, 0.7196], ["Er", 0.664, 0.4121, 0.8469], ["O", 0.6547, 0.0969, 0.6533], ["O", 0.0978, 0.9537, 0.6056], ["O", 0.8958, 0.2522, 0.8179], ["O", 0.6296, 0.0948, 0.4719], ["O", 0.5933, 0.1682, 0.7441], ["Sc", 0.2686, 0.0571, 0.4899], ["O", 0.424, 0.968, 0.4888], ["Er", 0.3956, 0.5204, 0.8178], ["O", 0.447, 0.3615, 0.8489], ["O", 0.6598, 0.6347, 0.6666], ["O", 0.1262, 0.2959, 0.7871], ["O", 0.0326, 0.9778, 0.8868], ["Er", 0.6886, 0.9488, 0.6091], ["Sc", 0.5472, 0.0914, 0.804], ["O", 0.9954, 0.3875, 0.5441], ["Er", 0.173, 0.087, 0.9123], ["O", 0.0922, 0.206, 0.8634], ["O", 0.7893, 0.0153, 0.5505], ["O", 0.8191, 0.0825, 0.884], ["O", 0.5688, 0.5491, 0.8788], ["O", 0.5078, 0.805, 0.8354], ["O", 0.988, 0.506, 0.8007], ["Er", 0.0276, 0.2415, 0.496], ["O", 0.5347, 0.0509, 0.8641], ["O", 0.3496, 0.4382, 0.7559], ["Er", 0.1118, 0.5399, 0.5506], ["O", 0.221, 0.7046, 0.5218], ["Er", 0.422, 0.2748, 0.7369], ["O", 0.7855, 0.5529, 0.5648], ["Er", 0.0217, 0.303, 0.604], ["Er", 0.8026, 0.7242, 0.6961], ["Sc", 0.9501, 0.1082, 0.8468], ["O", 0.4694, 0.6477, 0.7747], ["Er", 0.3798, 0.6477, 0.5548], ["O", 0.4849, 0.9552, 0.7651], ["Er", 0.4958, 0.2172, 0.8921], ["Sc", 0.1507, 0.8208, 0.5637], ["O", 0.7221, 0.4289, 0.7828], ["O", 0.2039, 0.2435, 0.6208], ["Er", 0.8735, 0.9279, 0.919], ["O", 0.0937, 0.692, 0.8787], ["O", 0.7398, 0.7913, 0.5693], ["O", 0.6322, 0.2314, 0.8253], ["O", 0.8043, 0.5595, 0.8596]]}, "structure_after_r2scan": {"lattice_angstrom": [[11.771, 0.0, 0.0], [0.0, 11.771, 0.0], [0.0, 0.0, 33.008]], "sites_fractional": [["Al", 0.9931, 0.9847, 0.4449], ["In", 0.2954, 0.3132, 0.4392], ["Al", 0.0084, 0.4903, 0.4439], ["In", 0.2121, 0.6886, 0.4603], ["Al", 0.5098, 0.0141, 0.4522], ["In", 0.7324, 0.2302, 0.4437], ["Al", 0.5157, 0.5099, 0.4749], ["In", 0.7714, 0.7707, 0.436], ["As", 0.1245, 0.3806, 0.3961], ["As", 0.3885, 0.1318, 0.4049], ["As", 0.1207, 0.8536, 0.4076], ["As", 0.3907, 0.6217, 0.4128], ["As", 0.606, 0.3778, 0.4062], ["As", 0.8897, 0.126, 0.4016], ["As", 0.6044, 0.8786, 0.4027], ["As", 0.8918, 0.6202, 0.3999], ["Al", 0.0016, 0.2501, 0.356], ["In", 0.2476, 0.995, 0.3606], ["Al", 0.0038, 0.7495, 0.3569], ["In", 0.2645, 0.5158, 0.3569], ["Al", 0.5054, 0.2536, 0.3575], ["In", 0.7478, 0.0005, 0.3575], ["Al", 0.4921, 0.7465, 0.3598], ["In", 0.745, 0.493, 0.3585], ["As", 0.1142, 0.125, 0.312], ["As", 0.3858, 0.375, 0.312], ["As", 0.1142, 0.625, 0.312], ["As", 0.3858, 0.875, 0.312], ["As", 0.6142, 0.125, 0.312], ["As", 0.8858, 0.375, 0.312], ["As", 0.6142, 0.625, 0.312], ["As", 0.8858, 0.875, 0.312], ["Al", 0.0, 0.0, 0.2675], ["In", 0.25, 0.25, 0.2675], ["Al", 0.0, 0.5, 0.2675], ["In", 0.25, 0.75, 0.2675], ["Al", 0.5, 0.0, 0.2675], ["In", 0.75, 0.25, 0.2675], ["Al", 0.5, 0.5, 0.2675], ["In", 0.75, 0.75, 0.2675], ["As", 0.1142, 0.375, 0.2229], ["As", 0.3858, 0.125, 0.2229], ["As", 0.1142, 0.875, 0.2229], ["As", 0.3858, 0.625, 0.2229], ["As", 0.6142, 0.375, 0.2229], ["As", 0.8858, 0.125, 0.2229], ["As", 0.6142, 0.875, 0.2229], ["As", 0.8858, 0.625, 0.2229], ["Al", 0.0, 0.25, 0.1783], ["In", 0.25, 0.0, 0.1783], ["Al", 0.0, 0.75, 0.1783], ["In", 0.25, 0.5, 0.1783], ["Al", 0.5, 0.25, 0.1783], ["In", 0.75, 0.0, 0.1783], ["Al", 0.5, 0.75, 0.1783], ["In", 0.75, 0.5, 0.1783], ["As", 0.1142, 0.125, 0.1337], ["As", 0.3858, 0.375, 0.1337], ["As", 0.1142, 0.625, 0.1337], ["As", 0.3858, 0.875, 0.1337], ["As", 0.6142, 0.125, 0.1337], ["As", 0.8858, 0.375, 0.1337], ["As", 0.6142, 0.625, 0.1337], ["As", 0.8858, 0.875, 0.1337], ["Al", 0.0002, 0.0031, 0.0918], ["In", 0.2498, 0.255, 0.0835], ["Al", 0.9969, 0.498, 0.0876], ["In", 0.2528, 0.75, 0.089], ["Al", 0.4954, 0.0041, 0.0846], ["In", 0.7502, 0.2506, 0.0872], ["Al", 0.4972, 0.4965, 0.087], ["In", 0.7448, 0.7522, 0.0894], ["As", 0.0975, 0.3748, 0.0362], ["As", 0.394, 0.14, 0.0346], ["As", 0.1131, 0.8824, 0.0491], ["As", 0.377, 0.617, 0.0421], ["As", 0.6137, 0.3731, 0.0394], ["As", 0.896, 0.1248, 0.0454], ["As", 0.6005, 0.8614, 0.0394], ["As", 0.8889, 0.6338, 0.0456], ["Al", 0.0019, 0.2233, 0.988], ["In", 0.2229, 0.0242, 0.0033], ["Al", 0.0046, 0.7636, 0.0011], ["In", 0.2001, 0.5435, 0.9971], ["Al", 0.5107, 0.2794, 0.9799], ["In", 0.7862, 0.9563, 0.0127], ["Al", 0.4976, 0.7178, 0.9915], ["In", 0.7297, 0.5335, 0.0037], ["O", 0.8685, 0.2104, 0.7238], ["Er", 0.1553, 0.4725, 0.7652], ["Sc", 0.0244, 0.3384, 0.8319], ["O", 0.1913, 0.8572, 0.6907], ["O", 0.218, 0.4345, 0.8345], ["O", 0.3229, 0.8049, 0.5931], ["Sc", 0.6045, 0.8825, 0.8566], ["Er", 0.4335, 0.5458, 0.9252], ["O", 0.893, 0.3846, 0.6448], ["O", 0.3302, 0.6245, 0.8682], ["O", 0.5671, 0.0641, 0.5723], ["O", 0.1031, 0.0943, 0.6838], ["O", 0.247, 0.5381, 0.9363], ["Sc", 0.9396, 0.0213, 0.5835], ["Sc", 0.8726, 0.4145, 0.9149], ["Er", 0.2735, 0.2543, 0.8314], ["Er", 0.031, 0.938, 0.6698], ["Sc", 0.5337, 0.2292, 0.6293], ["Sc", 0.5168, 0.6832, 0.6469], ["O", 0.2603, 0.1741, 0.7295], ["O", 0.0546, 0.6843, 0.5849], ["O", 0.0905, 0.3836, 0.7095], ["O", 0.3823, 0.0117, 0.6935], ["O", 0.4403, 0.3196, 0.5913], ["Er", 0.4077, 0.9677, 0.5622], ["Er", 0.0755, 0.8549, 0.8369], ["O", 0.6807, 0.921, 0.8051], ["Sc", 0.7568, 0.1799, 0.9293], ["Sc", 0.6499, 0.6422, 0.5394], ["O", 0.7347, 0.7338, 0.4955], ["O", 0.4458, 0.3855, 0.9537], ["O", 0.3923, 0.5503, 0.6576], ["O", 0.6531, 0.494, 0.4959], ["O", 0.9639, 0.8613, 0.5499], ["Er", 0.353, 0.3224, 0.5351], ["O", 0.2434, 0.8607, 0.8674], ["O", 0.9009, 0.2733, 0.9529], ["Er", 0.7521, 0.242, 0.7747], ["O", 0.7258, 0.8115, 0.8939], ["Sc", 0.1781, 0.5343, 0.8821], ["O", 0.4276, 0.7594, 0.6968], ["Sc", 0.8195, 0.8649, 0.5206], ["Sc", 0.9567, 0.6027, 0.848], ["O", 0.9413, 0.7421, 0.8129], ["O", 0.9611, 0.9799, 0.8043], ["Sc", 0.673, 0.1201, 0.5291], ["O", 0.3865, 0.1428, 0.793], ["O", 0.5305, 0.8723, 0.6365], ["Sc", 0.8288, 0.5456, 0.7717], ["O", 0.6602, 0.3339, 0.6389], ["O", 0.4826, 0.6253, 0.5077], ["O", 0.5385, 0.6453, 0.5878], ["Er", 0.3589, 0.602, 0.7214], ["O", 0.9248, 0.3866, 0.4668], ["O", 0.7385, 0.3286, 0.896], ["Er", 0.8109, 0.4263, 0.5174], ["Sc", 0.8941, 0.747, 0.5971], ["O", 0.2029, 0.8654, 0.7833], ["O", 0.2338, 0.9381, 0.9488], ["Er", 0.7955, 0.2239, 0.6643], ["Sc", 0.1291, 0.7659, 0.7366], ["O", 0.2602, 0.6377, 0.7847], ["Er", 0.0202, 0.5193, 0.6727], ["O", 0.9095, 0.1449, 0.6243], ["O", 0.116, 0.6966, 0.9758], ["Er", 0.7007, 0.6344, 0.9078], ["Er", 0.0587, 0.2203, 0.7301], ["O", 0.8806, 0.5549, 0.7172], ["O", 0.1189, 0.4607, 0.6185], ["O", 0.4044, 0.7264, 0.9505], ["O", 0.5827, 0.1961, 0.944], ["O", 0.8843, 0.6386, 0.6431], ["O", 0.3289, 0.0292, 0.6193], ["O", 0.0819, 0.0732, 0.4735], ["O", 0.287, 0.4798, 0.5632], ["O", 0.7686, 0.0326, 0.958], ["Er", 0.7497, 0.5005, 0.6307], ["O", 0.3337, 0.1374, 0.5412], ["Er", 0.572, 0.7731, 0.7656], ["O", 0.2083, 0.2629, 0.4942], ["O", 0.0165, 0.4521, 0.8821], ["O", 0.3202, 0.1649, 0.8857], ["O", 0.7479, 0.6949, 0.7643], ["O", 0.5986, 0.6262, 0.9683], ["Er", 0.2369, 0.7689, 0.9264], ["O", 0.9652, 0.8219, 0.7214], ["O", 0.8784, 0.9055, 0.4637], ["O", 0.4171, 0.3943, 0.4796], ["Er", 0.841, 0.8626, 0.7763], ["O", 0.1108, 0.1395, 0.9677], ["O", 0.1548, 0.6086, 0.7138], ["O", 0.0931, 0.5599, 0.4793], ["O", 0.9026, 0.8462, 0.9768], ["O", 0.7683, 0.2505, 0.51], ["O", 0.4071, 0.2617, 0.6714], ["Sc", 0.273, 0.139, 0.6694], ["O", 0.0318, 0.1548, 0.5566], ["Er", 0.3055, 0.4075, 0.6285], ["O", 0.8689, 0.8965, 0.6305], ["O", 0.8118, 0.5367, 0.9479], ["Sc", 0.3223, 0.7625, 0.8271], ["Er", 0.5706, 0.9958, 0.7028], ["Sc", 0.3475, 0.877, 0.6553], ["Er", 0.1917, 0.0948, 0.5827], ["Er", 0.3104, 0.0011, 0.7539], ["O", 0.2205, 0.9569, 0.5359], ["O", 0.6969, 0.87, 0.7182], ["Er", 0.652, 0.4039, 0.8462], ["O", 0.6516, 0.0962, 0.6529], ["O", 0.0917, 0.9525, 0.6073], ["O", 0.8939, 0.2416, 0.8171], ["O", 0.6247, 0.0916, 0.4723], ["O", 0.5928, 0.1551, 0.7428], ["Sc", 0.2564, 0.0632, 0.4917], ["O", 0.4144, 0.9753, 0.49], ["Er", 0.3965, 0.5164, 0.8162], ["O", 0.448, 0.3532, 0.8455], ["O", 0.6598, 0.6268, 0.6681], ["O", 0.125, 0.2901, 0.786], ["O", 0.022, 0.9678, 0.8864], ["Er", 0.6816, 0.9452, 0.6101], ["Sc", 0.5502, 0.0726, 0.7998], ["O", 0.9929, 0.3873, 0.5466], ["Er", 0.1741, 0.0713, 0.908], ["O", 0.0939, 0.1928, 0.8605], ["O", 0.7857, 0.0145, 0.5515], ["O", 0.8159, 0.0819, 0.8843], ["O", 0.565, 0.5455, 0.8784], ["O", 0.4913, 0.7853, 0.828], ["O", 0.987, 0.498, 0.7997], ["Er", 0.0267, 0.2443, 0.4989], ["O", 0.5298, 0.0297, 0.86], ["O", 0.3424, 0.4215, 0.7571], ["Er", 0.1092, 0.5377, 0.5532], ["O", 0.2191, 0.7015, 0.5246], ["Er", 0.4179, 0.2623, 0.7388], ["O", 0.7723, 0.5418, 0.5676], ["Er", 0.0191, 0.3022, 0.6057], ["Er", 0.7999, 0.7165, 0.697], ["Sc", 0.9465, 0.0982, 0.8468], ["O", 0.488, 0.6105, 0.7679], ["Er", 0.3744, 0.6456, 0.5582], ["O", 0.4815, 0.9437, 0.7616], ["Er", 0.4978, 0.1961, 0.8835], ["Sc", 0.1447, 0.8207, 0.5646], ["O", 0.7238, 0.4169, 0.7846], ["O", 0.199, 0.2425, 0.6218], ["Er", 0.8565, 0.9255, 0.9175], ["O", 0.0904, 0.6831, 0.8755], ["O", 0.7375, 0.7897, 0.572], ["O", 0.6267, 0.2178, 0.8248], ["O", 0.803, 0.5418, 0.8635]]}, "definitions": "The barrier for holes is the channel's valence edge less the insulator's, and that for electrons is the insulator's conduction edge less the channel's. By our own rule, the glass's valence edge passes over one filled level for every 20 anions, which in oxides usually puts it 0.2 to 0.7 eV under the highest, and with nitrogen can put it further. Its conduction edge passes over up to as many empty levels that are spread over fewer than ten atoms.", "run_times": ["r²SCAN and HSE06 on the channel's crystal in our DFT code (8 atoms): 322 s on 16 vCPUs (Intel Xeon).", "melt, quench and vibrations of the glass with PET-MAD, 6 runs (100 atoms): 1,440 to 1,552 s each on 4 vCPUs (AMD EPYC).", "r²SCAN relaxation of the glass in our DFT code, 6 runs (100 atoms): 125 to 453 s each on 16 vCPUs (AMD EPYC, Intel Xeon).", "levels of the glass in our DFT code, once with HSE06 and twice with dielectric-dependent PBE0, 6 runs (100 atoms): 222 to 669 s each on 16 vCPUs (AMD EPYC, Intel Xeon).", "melt and quench of the insulator on the channel with PET-MAD, 10 runs (240 atoms): 545 to 1,238 s each on 16 vCPUs (AMD EPYC, Intel Xeon).", "r²SCAN relaxation of the stack in our DFT code, 10 runs (240 atoms): 310 to 1,256 s each on 16 vCPUs (Intel Xeon)."]}